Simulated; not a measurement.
{"formula": "Cs2ZnSn3Se8", "space_group": "P2_12_12_1", "property": "the band gap as a Kohn–Sham gap plus an explicit derivative discontinuity", "method": {"name": "the GLLB-SC potential, starting from the crystal as relaxed in r²SCAN+rVV10", "program": "GPAW 26.7.0", "run_in": "GLLB-SC", "in_general": "Kuisma and colleagues' potential (2010) models exact exchange, and jumps when an electron is added. It runs self-consistently on the ground state's structure, in any antiferromagnetic order, without spin–orbit coupling. Against measured gaps (Tran and Blaha's list, 2017), at measured cells, ours err by 0.35 eV without bias for 29 common s–p semiconductors. They average 0.8 eV too high for 19 wide-gap insulators, and 0.9 too low for four copper(I) compounds. GPAW gives the levels and the discontinuity, and our own scripts find the band edges. Any check in JDFTx uses pseudopotentials from an atomic solver of our own, since it can't read GPAW's files."}, "structure": {"cell": {"a": 7.833, "b": 12.569, "c": 18.417}, "sites": [["Cs", "4a", 0.2215, 0.1821, 0.1565], ["Cs", "4a", 0.2492, 0.1228, 0.5523], ["Zn", "4a", 0.0129, 1.0004, 0.3454], ["Sn", "4a", 0.002, 0.4875, 0.651], ["Sn", "4a", 0.224, 0.429, 0.9853], ["Sn", "4a", 0.2419, 0.4444, 0.3201], ["Se", "4a", 0.0085, 0.121, 0.9564], ["Se", "4a", 0.012, 0.1213, 0.7421], ["Se", "4a", 0.0341, 0.8904, 0.2342], ["Se", "4a", 0.0405, 0.8777, 0.4496], ["Se", "4a", 0.232, 0.622, 0.1564], ["Se", "4a", 0.2292, 0.3577, 0.8545], ["Se", "4a", 0.2397, 0.6273, 0.9516], ["Se", "4a", 0.2469, 0.1319, 0.3507]], "relaxed_in": "r²SCAN+rVV10", "starting_structure": "a measured one from the Crystallography Open Database"}, "values": {"band_gap_in_GLLB-SC_in_eV": 2.33, "excess_of_the_least_direct_gap_over_the_band_gap_in_GLLB-SC_in_eV": 0}, "notes_on_the_results": {"notes": ["Band gap in GLLB-SC, by GPAW, on the structure that r²SCAN+rVV10 gave: 2.33 eV, direct, at Γ.", "The Kohn–Sham levels lie 1.62 eV apart, and the derivative discontinuity raises the empty ones by 0.71 eV.", "Band gap in r²SCAN+rVV10 itself, by our DFT code in the ground state: 1.51 eV, direct, at Γ."]}, "run_times": {"this_calculation": ["GPAW, GLLB-SC ground state and band-edge search (56 atoms, 6 k-points): 2.8 h on 16 vCPUs (Intel Xeon)."]}}